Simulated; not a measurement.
{"formula": "C13H15ClO", "space_group": "P-1", "property": "relaxed structure and formation energy", "method": {"name": "r²SCAN+rVV10", "program": "dft", "known_error": "On molecular and organic crystals with hydrogen in our tests, none with a Hubbard U, it put 14 formation energies 0.1 eV per atom below their measured enthalpies, and made volumes 5% too small, on average. Its competing phases and elements may have used any of our builds. Put on one zero, their energies agreed within 0.13 meV per atom in nine of ten, but about one magnetic run in fifty ended in another state."}, "notes": ["The hull is built from a list of measured and predicted phases of these elements, in the same method. Most of those were relaxed by a learned potential and then loosely by DFT, which in a few left the potential's cell as it was.", "The formation energy leaves out zero-point energy, which matters with so much hydrogen.", "The cohesive energy is relative to free atoms, and not to free molecules.", "An organic compound can lie far above the hull and still keep, since its bonds change only over high barriers.", "The groups are judged by their atoms' distances, and leave out bonds to metals.", "A label such as C1 counts that element's sites, in the structure's order.", "The formation energy is relative to graphite, H₂ molecules, O₂ molecules and Cl₂ molecules.", "Our list of phases has no other structure of this formula, so none was compared.", "In a crystal of molecules, the gap in r²SCAN+rVV10 was typically 35 to 45% narrower than by G₀W₀ in our tests."], "values": {"formation_energy_eV_per_atom": -0.135, "energy_above_hull_meV_per_atom": 155, "cohesive_energy_eV_per_atom": 4.78, "band_gap_eV": 2.68, "gap_is_direct": false, "least_direct_gap_eV": 2.74, "density_g_per_cm3": 1.35, "volume_Å3_per_atom": 9.14, "magnetic_order": "none", "covalent_groups_of_non_metals_per_formula_unit": {"C13H15ClO": 1}, "dimensions_of_bonding": 0, "is_polar": false, "nearest_neighbours_Å": {"C–H": 1.08, "C–O": 1.23, "C–C": 1.34, "C–Cl": 1.73}, "neighbours": {"C1": "2 C at 1.39 Å (121° apart) and 1 Cl at 1.73 Å", "C2, C6, C7, C10, C11 and C12": "1 H at 1.08 to 1.09 Å and 2 C at 1.34 to 1.48 Å (C–C–C 119 to 127°)", "C3": "1 O at 1.23 Å and 2 C at 1.48 and 1.52 Å", "C4": "4 C (2 at 1.52 and 2 at 1.54 Å)", "C5, C8 and C9": "3 H at 1.09 Å and 1 C at 1.52 to 1.54 Å", "C13": "3 C (2 at 1.40 and 1 at 1.45 Å)", "H1, H2, H3, H4, H5, H6, H7, H8, H9, H10, H11, H12, H13, H14 and H15": "1 C at 1.08 to 1.09 Å", "O": "1 C at 1.23 Å", "Cl": "1 C at 1.73 Å"}, "lowest_mixture_of_other_formulas": [{"formula": "CH4", "space_group": "I-43m", "share_of_atoms": 0.5, "formation_energy_eV_per_atom": -0.258, "structure_is_from": "the Materials Project"}, {"formula": "C", "share_of_atoms": 0.333}, {"formula": "(H3O)Cl", "space_group": "R3m", "share_of_atoms": 0.167, "formation_energy_eV_per_atom": -0.969, "structure_is_from": "the Materials Project"}], "energy_above_that_mixture_meV_per_atom": 155}, "structure": {"cell": {"a": 5.587, "b": 9.817, "c": 10.86, "alpha": 100.47, "beta": 102.36, "gamma": 103.53}, "sites": [["C", "2i", 0.0215, 0.103, 0.344], ["C", "2i", 0.0312, 0.0546, 0.2169], ["C", "2i", 0.0949, 0.6319, 0.8726], ["C", "2i", 0.0983, 0.5106, 0.7637], ["C", "2i", 0.1738, 0.5777, 0.3111], ["C", "2i", 0.1835, 0.0417, 0.8724], ["C", "2i", 0.1996, 0.9423, 0.6178], ["C", "2i", 0.2449, 0.4135, 0.8232], ["C", "2i", 0.2368, 0.5778, 0.6718], ["C", "2i", 0.3449, 0.7239, 0.9579], ["C", "2i", 0.3588, 0.8131, 0.0705], ["C", "2i", 0.4147, 0.0366, 0.709], ["C", "2i", 0.411, 0.0888, 0.8374], ["H", "2i", 0.1675, 0.663, 0.3896], ["H", "2i", 0.1626, 0.3715, 0.8962], ["H", "2i", 0.1766, 0.0803, 0.9713], ["H", "2i", 0.2051, 0.0943, 0.1896], ["H", "2i", 0.1413, 0.6505, 0.6299], ["H", "2i", 0.203, 0.9033, 0.5185], ["H", "2i", 0.1808, 0.8107, 0.0967], ["H", "2i", 0.2823, 0.5107, 0.3537], ["H", "2i", 0.2357, 0.3221, 0.746], ["H", "2i", 0.2762, 0.6272, 0.248], ["H", "2i", 0.2357, 0.4917, 0.592], ["H", "2i", 0.4462, 0.4709, 0.8687], ["H", "2i", 0.4357, 0.6371, 0.7209], ["H", "2i", 0.4113, 0.9275, 0.3197], ["H", "2i", 0.4836, 0.2867, 0.0697], ["O", "2i", 0.1056, 0.3475, 0.1111], ["Cl", "2i", 0.2899, 0.2243, 0.4559]], "relaxed_in": "r²SCAN+rVV10", "before_relaxation": {"source": "a measured one from the Crystallography Open Database", "space_group": "P-1", "cell": {"a": 5.683, "b": 9.916, "c": 11.373, "alpha": 103.49, "beta": 101.16, "gamma": 103.7}, "sites": [["C", "2i", 0.0282, 0.1057, 0.3485], ["C", "2i", 0.0339, 0.0624, 0.2245], ["C", "2i", 0.109, 0.6364, 0.8811], ["C", "2i", 0.1118, 0.517, 0.7692], ["C", "2i", 0.1558, 0.5682, 0.3076], ["C", "2i", 0.1794, 0.0324, 0.864], ["C", "2i", 0.1863, 0.9423, 0.6149], ["C", "2i", 0.2443, 0.4156, 0.8191], ["C", "2i", 0.2574, 0.587, 0.6875], ["C", "2i", 0.3553, 0.7302, 0.9668], ["C", "2i", 0.3701, 0.8178, 0.0776], ["C", "2i", 0.4001, 0.0351, 0.7046], ["C", "2i", 0.4009, 0.083, 0.8303], ["H", "2i", 0.152, 0.645, 0.3787], ["H", "2i", 0.1574, 0.3762, 0.8757], ["H", "2i", 0.1756, 0.0635, 0.949], ["H", "2i", 0.1825, 0.0972, 0.2005], ["H", "2i", 0.1827, 0.6593, 0.6631], ["H", "2i", 0.1874, 0.9121, 0.5294], ["H", "2i", 0.2164, 0.816, 0.0994], ["H", "2i", 0.2391, 0.5026, 0.3388], ["H", "2i", 0.2412, 0.3357, 0.7487], ["H", "2i", 0.2484, 0.6117, 0.2548], ["H", "2i", 0.2492, 0.5121, 0.6122], ["H", "2i", 0.4188, 0.4701, 0.8647], ["H", "2i", 0.433, 0.6345, 0.735], ["H", "2i", 0.4506, 0.9331, 0.3199], ["H", "2i", 0.4953, 0.2726, 0.058], ["O", "2i", 0.0858, 0.3446, 0.0994], ["Cl", "2i", 0.2961, 0.2258, 0.4596]]}}, "measured": ["Measured at 173 K: a = 5.683 Å, b = 9.916 Å, c = 11.373 Å, α = 103.49°, β = 101.16° and γ = 103.70° (Wu et al., Acta Crystallographica E, 2009; COD 2221161). The relaxed volume is 6.1% smaller. In the measured cell, the relaxed fractional coordinates put every atom but H within 0.19 Å of its measured place, and every H within 0.39 Å. A measured place of H is often rough, above all where it was found with X-rays, which hardly see H and put it too near the atom that it is bonded to."], "notes_on_the_results": {"notes": ["DFT reaches this structure both by itself and after a learned potential has taken the relaxation's first steps. No distortion of lower symmetry was looked for, except any that an order of spins or orbitals brings, so the crystal may be unstable against one.", "Its volume ends 6% smaller than in the measured structure from which it began. The calculation leaves out thermal and zero-point expansion.", "The strongest bonds, judged by their lengths, form separate C₁₃H₁₅OCl groups, and the shortest contact between those is H–H at 2.32 Å. Between atoms other than H it is C–O at 3.26 Å.", "No moments survive from a start with parallel spins.", "The band gap is indirect, from the zone-boundary point k = (0.5, 0, 0) to the zone-boundary point k = (0.5, −0.5, 0). The least direct gap lies at a point near k = (0.4, −0.29, 0.08). Here k is in the reciprocal axes of the conventional cell."]}, "run_times": {"relaxation_and_ground_state": ["The learned potential PET-MAD, first guess at the structure, which DFT may not use (60 atoms): 47 s on 4 vCPUs (AMD EPYC).", "r²SCAN+rVV10 single point, 2 runs (60 atoms, spin-polarised): 12 s (24 k-points) and 13 s (16 k-points) on 16 vCPUs (AMD EPYC).", "r²SCAN+rVV10 relaxation, 5 runs (60 atoms): from 11 s (20 k-points, 2 steps) to 27 s (16 k-points, 13 steps) on 16 vCPUs (AMD EPYC), summing to 90 s.", "r²SCAN+rVV10 single point with band energies, 3 runs (60 atoms, 20 k-points): from 9 s (bands at 15 k-points) to 22 s (bands at 83 k-points) on 16 vCPUs (AMD EPYC), summing to 53 s.", "Together these used 48 vCPU-minutes."]}}